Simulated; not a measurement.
{"formula": "KLiPO3F·H2O", "space_group": "P2_1/c", "property": "Seebeck coefficient against doping and temperature", "of": {"carriers": "holes"}, "method": {"name": "Boltzmann equation at a constant relaxation time, on HSE06's bands with spin–orbit coupling, as our own script fitted them to its levels and r²SCAN's", "program": "The DFT code and BoltzTraP2 26.3.1", "known_error": "In our only tests with gaps over 1 eV in r²SCAN, on three oxides and TiCoSb, whose gaps reach 2.2 eV, it fell short of all 14 measured coefficients, typically by a third. Our checks add no k-points between the lines that a note describes, so a value can occasionally be off by several times what they show, above all where many bands cross near an edge, as in a supercell."}, "notes": ["Each mass is that of one parabolic band with as many holes and the same conductivity or Seebeck coefficient.", "The values without an axis are for grains of all orientations side by side. In so low a symmetry the axes are the conductivity's principal ones, which are found anew at each doping and temperature.", "While one sign of carrier conducts, the coefficient depends on how the relaxation time changes with energy, and not on its length. The second set of values has scattering in proportion to the density of states, which in doped crystals missed measurements by more, nearly always falling short, and sometimes had the wrong sign.", "Doping only moves the Fermi level in the static crystal's bands, which is crude at 10²¹ per cm³. Phonon drag and polarons are left out, and whether the crystal can be so doped or so heated isn't calculated.", "The remaining notes are on the crystal's structure and ground state.", "The gap in r²SCAN is typically 20 to 30% too narrow, by our tests."], "caution": "Some of these results are doubtful; see the notes after them.", "values": {"net_doping_per_cm3": [1e+18, 1e+19, 1e+20, 1e+21], "seebeck_coefficient_microvolt_per_K": {"300 K": [774, 575, 376, 170], "600 K": [800, 601, 402, 199], "900 K": [818, 620, 421, 219]}, "seebeck_coefficient_with_scattering_by_density_of_states_microvolt_per_K": {"300 K": [781, 582, 384, 181], "600 K": [812, 613, 414, 213], "900 K": [828, 630, 431, 230]}, "seebeck_coefficient_by_axis_microvolt_per_K": {"best conducting": {"300 K": [770, 572, 373, 168], "600 K": [805, 606, 408, 207], "900 K": [832, 634, 436, 237]}, "second": {"300 K": [784, 586, 386, 178], "600 K": [790, 591, 392, 185], "900 K": [798, 599, 400, 195]}, "third": {"300 K": [766, 567, 368, 164], "600 K": [803, 604, 406, 203], "900 K": [814, 615, 416, 212]}}, "conductivity_over_relaxation_time_1e18_per_ohm_m_s": {"300 K": [0.00081, 0.0081, 0.08, 0.72], "600 K": [0.00045, 0.0045, 0.044, 0.4], "900 K": [0.00031, 0.0031, 0.031, 0.29]}, "conductivity_over_relaxation_time_by_axis_1e18_per_ohm_m_s": {"best conducting": {"300 K": [0.0011, 0.011, 0.11, 0.98], "600 K": [0.00062, 0.0062, 0.061, 0.56], "900 K": [0.00045, 0.0045, 0.045, 0.42]}, "second": {"300 K": [0.00078, 0.0078, 0.077, 0.72], "600 K": [0.00043, 0.0043, 0.043, 0.39], "900 K": [0.00028, 0.0028, 0.028, 0.25]}, "third": {"300 K": [0.00054, 0.0054, 0.053, 0.46], "600 K": [0.0003, 0.003, 0.029, 0.27], "900 K": [0.00021, 0.0021, 0.021, 0.19]}}, "fermi_level_below_the_valence_band_top_eV": {"300 K": [-0.2, -0.14, -0.08, -0.02], "600 K": [-0.43, -0.31, -0.19, -0.07], "900 K": [-0.67, -0.49, -0.31, -0.13]}, "conductivity_mass_in_electron_masses": {"300 K": [35, 35, 35, 39], "600 K": [63, 63, 63, 70], "900 K": [90, 90, 91, 98]}, "seebeck_mass_in_electron_masses": {"300 K": [8.8, 8.8, 8.6, 7.4], "600 K": [5.3, 5.3, 5.3, 4.8], "900 K": [4.1, 4.1, 4.1, 3.8]}, "highest_power_factor_over_relaxation_time_1e10_W_per_m_K2_s": {"300 K": 2.2, "600 K": 1.6, "900 K": 1.4}, "doping_at_that_power_factor_per_cm3": {"300 K": 7e+20, "600 K": 1e+21, "900 K": 1e+21}, "seebeck_coefficient_at_that_power_factor_microvolt_per_K": {"300 K": 206, "600 K": 203, "900 K": 219}, "gap_of_these_bands_eV": 6.99}, "structure": {"cell": {"a": 5.392, "b": 7.406, "c": 12.427, "beta": 108.9}, "sites": [["K", "4e", 0.1637, 0.2232, 0.3436], ["Li", "4e", 0.3193, 0.0406, 0.6371], ["H", "4e", 0.3607, 0.5945, 0.6586], ["H", "4e", 0.456, 0.1038, 0.1581], ["P", "4e", 0.2418, 0.727, 0.9492], ["O", "4e", 0.019, 0.6245, 0.8671], ["O", "4e", 0.2694, 0.704, 0.0739], ["O", "4e", 0.4452, 0.005, 0.209], ["O", "4e", 0.5008, 0.7118, 0.9265], ["F", "4e", 0.1633, 0.5647, 0.4241]], "relaxed_in": "r²SCAN", "starting_structure": "a calculated one from the Materials Project"}, "ground_state": {"method": "r²SCAN", "program": "dft", "energy_above_hull_meV_per_atom": 36, "magnetic_order": "none"}, "notes_on_the_results": {"notes": ["The holes are so heavy that they may hop rather than move in bands, which the calculation assumes.", "The bands are r²SCAN's, corrected by a fit to HSE06's own levels at 36 k-points. Near the edges the fit misses a point that is left out of it by about 1 meV, on average.", "The bands have a gap of 6.99 eV, against a gap of 5.83 eV in r²SCAN with spin–orbit coupling.", "Within 0.3 eV of their top, the valence bands have maxima at the zone-boundary point k = (0, 0.5, 0) (one valley), at the zone-boundary point k = (0, 0.5, 0.5) (one valley, 0.01 eV lower), at Γ (one valley, 0.14 eV lower) and at the zone-boundary point k = (0, 0, 0.5) (one valley, 0.14 eV lower). Here k is in the reciprocal axes of the conventional cell. Valleys with a barrier of under 15 meV between them count as one. Where two bands cross, the interpolation can make the crossing look like a valley.", "The sums count the calculated bands' states within 1.2 eV of the band edges, with BoltzTraP2's limit on the Fermi function's argument (fd._FD_XMAX) set to 60. For the second set, our script finds the mean squared velocity at each energy in bins of 0.005 meV, on up to eight randomly shifted k-meshes.", "BoltzTraP2 interpolated the bands from 258 k-points that symmetry leaves distinct, and misses further points near the edges by about 1 meV. The crystal's lattice planes lie up to 11.8 Å apart, so each k-point near a band edge was put on a line of 12 across the zone, at right angles to those planes. As a check, the sums were repeated with lines of half as many, and with a Fourier series that is smoother from one line to the next, each time with other random shifts. That changes the given tables of Seebeck coefficients and conductivities by 4% or less, with a coefficient's size taken as at least 86 μV/K and at most 500.", "The highest power factor is sought among the dopings of 10¹⁷ to 10²¹ per cm³ that give the coefficient the carriers' own sign, and leave the Fermi level within 0.5 eV of the gap. At 900 K it is still rising at one of those limits."]}, "run_times": {"this_property": ["r²SCAN+SOC single point with band energies, 4 runs (40 atoms, 24 k-points): from 34 s (bands at 14 k-points) to 2.4 min (bands at 73 k-points) on 16 vCPUs (Intel Xeon), summing to 4.7 min.", "Gaussian-process model of a hybrid's correction to the bands, 3 runs: 1 to 2 s each on 4 vCPUs (AMD EPYC), summing to 5 s.", "HSE06+SOC single point with band energies, 5 runs (40 atoms, 12 k-points, bands at 6 k-points, light settings): 2.0 to 3.2 min each on 32 vCPUs (Intel Xeon), summing to 12 min.", "r²SCAN+SOC single point with band energies, 3 runs (40 atoms, 24 k-points): from 81 s (bands at 59 k-points) to 2.2 min (bands at 58 k-points) on 16 vCPUs (Intel Xeon), summing to 5.7 min.", "BoltzTraP2, band interpolation and Boltzmann transport, 3 runs (40 atoms, 14 bands): from 21 s to 25 s (both of those: 258 irreducible k-points) on 4 vCPUs (AMD EPYC), summing to 68 s.", "BoltzTraP2, band interpolation and search for valleys (40 atoms, 14 bands, 88 irreducible k-points): 3 s on 4 vCPUs (AMD EPYC).", "Together these used 9.4 vCPU-hours."]}}